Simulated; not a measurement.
{"material": "ZnO with La on 12.5% of the cation sites and compensating vacancies on 6.25% of the cation sites, stress-free", "series": ["ZnO with 6 X on cation sites and 3 cation vacancies, in a cell of 48 formula units, stress-free: the element X changes", "ZnO with 2n La on cation sites and n cation vacancies, in a cell of 48 formula units, stress-free: the number n changes"], "method": "Plane-wave PAW DFT in our DFT code, with static nuclei, in a neutral periodic cell of 48 formula units, Zn39La6O48. Structures were searched with the learned potential PET-MAD, which also proposed the steps, and relaxed on r²SCAN+rVV10's forces at the k-point (¼, ¼, ¼). Values in r²SCAN, PBEsol and LDA are each relaxed again in that functional, on its own lattice, and HSE06's are single points on the r²SCAN+rVV10 structures. Energies, gaps and charges are taken on four k-points that include Γ, after a search for lower electronic states, which also tries spin in the main method, and in the others if the gap is narrow. A gap is between the last filled and the first empty level there, a defect's included. The smooth cutoff is centred at 570 eV, or 510 eV in HSE06. The cell's size and c/a are free, and it keeps its hexagonal shape. The cations are in one fixed quasi-random arrangement. Coordinations are Hoppe's effective ones, with their weighted bond lengths. The dopants' and vacancies' sites aren't searched again in the reversed state, so it can differ in energy. Uniform reversal is a climbing elastic band on which the columns of atoms along c are held in step. The atoms are otherwise free. A barrier is its top over the starting state. That top wasn't tested for a second unstable direction, so a lower way may lie beside it. The polarisation is half the charge that a reversal moves along c, by Berry phases. Those phases, and the images' and the reversed state's energies, are at (¼, ¼, ¼). The steepest slope is the field along c at which the band's own path would run downhill throughout. Nothing is relaxed in a field, so it only estimates the intrinsic coercive field. Real films switch by nuclei and moving walls, at lower fields. The free path holds no atoms, and its barrier depends on the cell's size. It was searched with PET-MAD, on which its way between the saddles rests. The other methods have only the saddle that is highest in the main one.", "known_errors": ["The checks against measurements give mean differences, for r²SCAN+rVV10 unless another method is named. Our marks were set beforehand. A value's is in brackets, and changes between compositions or stresses have to be within 50% of their size, with 80% going the right way.", "The polarisation, against the remanent one of AlScN, AlBN, AlYN, AlGdN, GaScN and ZnMgO films: 7% off on 15 values (mark 10%); the changes are 37% off; 6 of 6 go the right way. This met our marks.", "The steepest slope of a uniform reversal's energy against its polarisation, in stress-free cells, against alloy films' coercive fields: 4.0 times as large on 9 values (mark 50%). This missed our marks. In clamped AlScN it's 6 times. Films switch by nuclei and moving walls.", "That slope's relative changes, against those of coercive fields: the changes are 39% off; 12 of 14 go the right way. This met our marks.", "Barriers have no measured values. Other dopants weren't checked, nor the effects of vacancies.", "VASP's r²SCAN+rVV10 differs by 1% on 6 barriers (of 228 meV per formula unit on average).", "In undoped crystals, on 24 barriers (of 409 meV per formula unit on average), the differences from the RPA are 3% for r²SCAN+rVV10, 4% for r²SCAN, 8% for PBEsol, 4% for LDA and 2% for HSE06.", "The free path is searched twice, the second time harder, and the lower sound one is kept. ", "Our DFT code warns that the Berry phases' mesh is coarse, but 2×2×4 k-points changed 7 polarisations by 0.2% at most.", "Another quasi-random arrangement of the dopants changed 12 uniform barriers by 4% on average, and 19 meV per formula unit at most."], "doubts": ["Some of these results are doubtful; see the notes after them."], "starting_state": {"r²SCAN+rVV10": {"a_A": 3.286, "c_A": 5.262, "c_over_a": 1.601, "mean_u": 0.379, "least_and_most_buckling_of_a_column_A": [0.44, 0.79], "volume_per_cation_site_A3": 24.6, "by_element": {"Zn": {"coordination": 4.0, "bond_A": 1.973, "bader_charge_e": 1.28}, "La": {"coordination": 4.9, "bond_A": 2.363, "bader_charge_e": 2.11}, "O": {"coordination": 3.5, "bond_A": 1.989, "bader_charge_e": -1.3}}}, "gap_eV": {"r²SCAN+rVV10": 1.7, "HSE06": 2.94}}, "uniform_reversal": {"by the layered hexagonal structure": {"motion": "Each buckled layer flattens, and buckles the other way.", "barrier_meV_per_formula_unit": {"r²SCAN+rVV10": 139.8, "r²SCAN": 148.3, "PBEsol": 142.8, "LDA": 145.9, "HSE06": 159.5}, "polarisation_uC_per_cm2": {"r²SCAN+rVV10": 83.7, "r²SCAN": 82.5, "PBEsol": 83.3, "LDA": 86.0}, "steepest_slope_as_a_field_there_and_back_MV_per_cm": {"r²SCAN+rVV10": [17.7, 14.7], "r²SCAN": [18.6, 16.0], "PBEsol": [18.7, 15.4], "LDA": [19.1, 15.5]}, "reversed_state's_energy_meV_per_formula_unit": {"r²SCAN+rVV10": 23.5, "r²SCAN": 24.3, "PBEsol": 23.1, "LDA": 23.9}, "r²SCAN+rVV10": {"anions'_mean_travel_against_the_cations_A": 1.287, "effective_charge_of_an_anion_over_that_travel_e": -2.0, "images": {"charge_switched_uC_per_cm2": [0.0, 4.9, 12.2, 22.4, 37.5, 60.0, 87.6, 111.8, 132.0, 146.5, 156.2, 162.9, 167.3], "energy_meV_per_formula_unit": [0.0, 4.4, 20.0, 47.6, 82.5, 121.0, 140.0, 124.9, 92.2, 60.7, 39.1, 26.5, 23.5], "largest_force_left_eV_per_A": 0.06}}, "top": {"r²SCAN+rVV10": {"a_A": 3.454, "c_A": 4.625, "c_over_a": 1.339, "mean_u": 0.5053, "least_and_most_buckling_of_a_column_A": [-0.12, 0.04], "volume_per_cation_site_A3": 23.88, "by_element": {"Zn": {"coordination": 4.0, "bond_A": 2.002, "bader_charge_e": 1.29}, "La": {"coordination": 5.0, "bond_A": 2.367, "bader_charge_e": 2.08}, "O": {"coordination": 3.6, "bond_A": 2.023, "bader_charge_e": -1.31}}}, "gap_eV": {"r²SCAN+rVV10": 1.65, "HSE06": 2.8}}}}, "lowest_free_path_found": {"search": "PET-MAD relaxed 10 paths, towards 1 reversed state. The one that was kept, by its r²SCAN+rVV10 top, began as the route by the layered hexagonal structure, taken by single columns. It has 16 high summits in PET-MAD, of which r²SCAN+rVV10 refined 1.", "barrier_meV_per_formula_unit": {"r²SCAN+rVV10": 51.4, "HSE06": 50.9}, "r²SCAN+rVV10": {"barrier_eV_per_cell": 2.47, "barrier_over_the_lowest_uniform_one": 0.37, "columns_at_the_top": {"under a fifth of the way": 1, "on their way": 1, "over four fifths of the way": 21}}, "top": {"r²SCAN+rVV10": {"a_A": 3.329, "c_A": 5.151, "c_over_a": 1.547, "mean_u": 0.5981, "least_and_most_buckling_of_a_column_A": [-0.81, 0.58], "volume_per_cation_site_A3": 24.72, "by_element": {"Zn": {"coordination": 3.9, "bond_A": 1.974, "bader_charge_e": 1.28}, "La": {"coordination": 4.7, "bond_A": 2.356, "bader_charge_e": 2.1}, "O": {"coordination": 3.5, "bond_A": 1.991, "bader_charge_e": -1.3}}}, "gap_eV": {"r²SCAN+rVV10": 1.5, "HSE06": 2.7}}}, "changes": {"from": "ZnO, stress-free", "the barrier to uniform reversal by the layered hexagonal structure, in meV per formula unit": {"r²SCAN+rVV10": 32.2, "r²SCAN": 29.5, "PBEsol": 21.1, "LDA": 21.5, "HSE06": 28.3, "methods_agree_on_the_sign": "yes"}, "the barrier on the lowest free path found, in meV per formula unit": {"r²SCAN+rVV10": -15.5, "HSE06": -4.8, "methods_agree_on_the_sign": "yes among these, but there is no value in r²SCAN, PBEsol and LDA"}, "the polarisation that reverses by the layered hexagonal structure, in μC/cm²": {"r²SCAN+rVV10": -1.7, "r²SCAN": -2.4, "PBEsol": -2.3, "LDA": -2.3, "methods_agree_on_the_sign": "yes"}}, "r²SCAN+rVV10_structure_at_the_top_by_the_layered_hexagonal_structure": {"cell_A": [[10.361, 0.0, 0.0], [0.0, 11.963, 0.0], [0.0, 0.0, 9.249]], "fractional_positions": {"Zn": "0.9890 0.9981 0.9690; 0.1568 0.2486 0.9939; 0.9915 0.1449 0.2135; 0.9869 0.9934 0.4725; 0.1364 0.2522 0.4281; 0.0012 0.1601 0.7155; 0.0461 0.5040 0.9371; 0.1555 0.7656 0.9839; 0.0147 0.6684 0.2197; 0.1727 0.9354 0.2145; 0.0138 0.5087 0.5211; 0.1547 0.7664 0.4535; 0.9865 0.6768 0.7278; 0.1482 0.9294 0.7378; 0.3303 0.0156 0.9525; 0.5059 0.2398 0.9447; 0.3324 0.1878 0.2089; 0.5425 0.3987 0.1915; 0.5191 0.2648 0.4738; 0.3546 0.4996 0.9790; 0.5040 0.7676 0.9698; 0.3313 0.6923 0.2023; 0.4904 0.9437 0.2177; 0.5023 0.7693 0.4648; 0.5162 0.9245 0.7329; 0.6731 0.0021 0.9746; 0.8350 0.2474 0.9570; 0.6691 0.1620 0.2162; 0.6723 0.0020 0.4648; 0.8332 0.2478 0.4756; 0.6701 0.1683 0.7141; 0.8578 0.4119 0.7209; 0.6756 0.4801 0.9244; 0.8339 0.7434 0.9680; 0.8301 0.9064 0.2192; 0.6751 0.4867 0.5043; 0.8330 0.7456 0.4738; 0.6692 0.6622 0.7196; 0.8240 0.9123 0.7212", "La": "0.3253 0.0529 0.5265; 0.2988 0.3213 0.7206; 0.3048 0.4813 0.3906; 0.3267 0.6806 0.7138; 0.9218 0.4086 0.2167; 0.6466 0.6431 0.2196", "O": "0.9942 0.9872 0.2191; 0.1428 0.2469 0.2170; 0.9895 0.1566 0.4652; 0.1423 0.3948 0.5189; 0.9798 0.9964 0.7283; 0.1821 0.1592 0.7030; 0.9976 0.1640 0.9689; 0.1943 0.4055 0.9464; 0.0978 0.5255 0.2322; 0.1665 0.7708 0.2151; 0.0013 0.6690 0.4728; 0.1560 0.9258 0.4774; 0.0010 0.5180 0.7300; 0.1327 0.7693 0.7294; 0.0028 0.6643 0.9810; 0.1635 0.9306 0.9786; 0.3284 0.0232 0.2303; 0.5095 0.2417 0.2165; 0.3290 0.2417 0.4440; 0.5203 0.4231 0.4338; 0.3342 0.9556 0.7407; 0.4954 0.2224 0.7025; 0.3316 0.1791 0.9814; 0.5161 0.4032 0.9718; 0.4145 0.5385 0.1824; 0.4886 0.7818 0.2187; 0.3283 0.6854 0.4475; 0.5052 0.9295 0.4781; 0.3532 0.5031 0.7134; 0.5263 0.7637 0.7226; 0.3310 0.6847 0.9738; 0.5011 0.9315 0.9761; 0.6699 0.9982 0.2214; 0.8355 0.2310 0.2207; 0.6706 0.1666 0.4707; 0.8511 0.4152 0.4816; 0.6740 0.0051 0.7242; 0.8405 0.2474 0.7177; 0.6732 0.1659 0.9637; 0.8630 0.4127 0.9623; 0.7105 0.4666 0.2133; 0.8453 0.7416 0.2233; 0.6614 0.6663 0.4789; 0.8271 0.9090 0.4657; 0.6984 0.5027 0.7186; 0.8255 0.7529 0.7245; 0.6620 0.6631 0.9624; 0.8290 0.9083 0.9806"}}, "notes_on_the_results": {"doubts": ["In r²SCAN, PBEsol and LDA no saddle was found near the free path's top, so it has no value there."]}, "run_times": ["one route's r²SCAN+rVV10 relaxations and elastic bands in our DFT code, with starts and steps from PET-MAD (93 atoms): 827 s on 8 vCPUs (AMD EPYC 9755).", "a search for paths with PET-MAD, and its r²SCAN+rVV10 saddles in our DFT code, 2 runs (93 atoms): 2,030 to 5,523 s each on 16 vCPUs (AMD EPYC 9755, Intel Xeon 6975P-C).", "r²SCAN+rVV10 single points in our DFT code, with a search for lower electronic states and Bader charges (93 atoms): 837 s on 8 vCPUs (AMD EPYC 9755).", "the phases, bands and saddle relaxed again in r²SCAN, in our DFT code, with steps from PET-MAD (93 atoms): 1,396 s on 8 vCPUs (AMD EPYC 9755).", "r²SCAN single points in our DFT code, with a search for lower electronic states (93 atoms): 104 s on 8 vCPUs (AMD EPYC 9755).", "the phases, bands and saddle relaxed again in PBEsol, in our DFT code, with steps from PET-MAD (93 atoms): 961 s on 8 vCPUs (AMD EPYC 9755).", "PBEsol single points in our DFT code, with a search for lower electronic states (93 atoms): 85 s on 8 vCPUs (AMD EPYC 9755).", "the phases, bands and saddle relaxed again in LDA, in our DFT code, with steps from PET-MAD (93 atoms): 769 s on 8 vCPUs (AMD EPYC 9755).", "LDA single points in our DFT code, with a search for lower electronic states (93 atoms): 102 s on 8 vCPUs (AMD EPYC 9755).", "HSE06 single points in our DFT code, with a search for lower electronic states (93 atoms): 44 s on one H100.", "r²SCAN+rVV10 single points in our DFT code, with a search for lower electronic states and Berry phases (93 atoms): 200 s on 8 vCPUs (AMD EPYC 9755).", "r²SCAN single points in our DFT code, with a search for lower electronic states and Berry phases (93 atoms): 197 s on 8 vCPUs (AMD EPYC 9755).", "PBEsol single points in our DFT code, with a search for lower electronic states and Berry phases (93 atoms): 206 s on 8 vCPUs (AMD EPYC 9755).", "LDA single points in our DFT code, with a search for lower electronic states and Berry phases (93 atoms): 163 s on 8 vCPUs (AMD EPYC 9755)."]}